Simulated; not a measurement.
{"film": "amorphous In–Ga–Zn oxide (In:Ga:Zn = 1:4:1)", "defect": "one added H", "method": "Plane-wave PAW DFT in VASP 6.6.1, with the potentials In_d, Ga_d_GW, Zn, O and H, at 450 eV, in a periodic amorphous cell of about 72 metal atoms, made self-consistent at the one k-point (¼, ¼, ¼). Each run begins with a rough one in PBEsol, which in a charged cell gives a BRMIX warning, as it starts from neutral atoms. Every run is a single point at a structure that r²SCAN relaxed in our DFT code, in a cell that a learned potential had quenched. A defect's structure is a minimum from a search about one site. It needn't be the lowest there, nor its charge the stable one. The cell has one defect for about 100 O, and a uniform background cancels any charge. Its O are matched to the perfect film's by the least movement, which also names any vacant site, and a distance from the defect is from the nearest of that site and its H. r²SCAN and LAK are meta-GGAs, and HSE06 is a screened hybrid. A quadrupole coupling, as NMR sees it, is C_Q = eQV_zz/h, where V_zz is the largest principal value in size of the electric field gradient at the nucleus, with the atoms at rest and no spin. η is that tensor's asymmetry, from 0 to 1, and near 1 the sign of C_Q means little. Q is 2.85783 for ²H, −25.58 for ¹⁷O, 772 for ¹¹⁵In, 107 for ⁷¹Ga and 122 for ⁶⁷Zn, in mb (Pyykkö, Mol. Phys. 116, 1328, 2018), the last good to 8%. The cores are frozen, so their polarisation is left out. The atoms described are any H, any hydroxyl's O, the nearest metal to any H on metal and, where electrons are trapped, the nearby metal or pair of metals whose spheres gain most s electrons in r²SCAN. Beside an H, those must also match the metals that hold the electrons in our DFT code. If that leaves no O or no metal, the most changed one is added, which is that within 4 Å whose 1s level the defect moves most, up or down. In, Ga and Zn count as bonded to O within 2.65, 2.35 and 2.5 Å, and to H within 2.45, 2.2 and 2.25, and H to O within 1.3.", "film's_making": "The film is modelled by 8 cubic, periodic and stoichiometric cells of 174 atoms, with no surface and no hydrogen of their own. A learned potential cooled each from a melt, at 10 K/ps from 1,900 to 700 K, at no pressure. r²SCAN relaxed the cells to zero pressure, though a cube keeps a shear stress of about 1 GPa, and aged them: it put a vacancy (neutral, and +2) or a proton at each O, or a hydride beside each metal atom, relaxed, undid that and relaxed again, and kept any form that was over 0.04 eV lower with no O–O or metal–metal bond. A wider search can still find lower ones. A sputtered or ALD film isn't made so, and its structure may differ.", "known_errors": "Against PySCF's r²SCAN with all electrons in 11 small molecules, the gradients at In, Ga and Zn were on average 10 to 12% too small with the usual potentials, and 2 to 4% with semicore ones, which free the next s and p shells. With either they were about 4% too small at O, and 3% too large at H. In four cells of amorphous InGaZnO₄, semicore potentials raised In's by 10%, Ga's by 9% and Zn's by 4%. No value here is corrected for that. In five defects' cells with the usual potentials, a cutoff of 600 eV or four k-points moved an element's in r²SCAN by under 1% on average. No larger cell was tried, and no second code has repeated a film.", "lab_check": "Against seven measured couplings of Zn, Ga and O in crystalline oxides and hydroxides, r²SCAN's median miss was 20%, which misses our bar of 15%, LAK's 20% and HSE06's 18%. r²SCAN's were 20 to 26% too small at three Ga, 43% at the one Zn, and up to 17% too large at three O. With semicore potentials, which we tried afterwards, its median miss was 18%. We found none at In or H, or in a film.", "series": "Quadrupole couplings: added H atoms in amorphous In–Ga–Zn oxide (In:Ga:Zn = 1:4:1)", "cell": {"name": "cell 5, site 85", "atoms_with_no_defect": "In12 Ga48 Zn12 O102", "side_Å": 12.86, "film's_density_g/cm³": 5.53}, "charge": "−1", "hydrogen_is": "a hydroxyl", "atoms_within_4_Å_of_the_defect_or_described_below,_by_their_numbers_in_this_cell,_xyz_in_Å": "H 174: 0.00 0.00 0.00; O 85: 0.15 -0.60 0.75; Ga 18: 2.06 -0.96 0.84; O 88: -1.43 0.80 -1.80; O 118: 1.57 0.65 -2.08; Ga 39: -2.27 1.43 -0.23; In 2: -1.84 -1.79 1.18; O 149: -2.80 -0.44 -0.14; O 114: 1.28 2.13 1.59; In 4: 0.87 -1.33 -2.51; O 83: 2.08 -1.95 -0.89; Ga 16: -0.32 1.91 2.42; O 94: -1.97 1.84 1.55; O 169: -1.04 -2.07 -2.20; O 82: 3.13 0.60 0.25; Ga 52: -2.43 -0.85 -2.02; Ga 34: 2.58 1.78 -1.10; O 100: 1.89 -2.70 1.59; In 8: -0.34 3.50 -1.18; O 78: 2.61 -0.40 2.67; O 157: -2.36 -0.80 2.96; O 134: -0.24 0.72 3.80; O 159: 1.85 3.41 -0.88", "about_this_form": ["Its H is bonded as at charge +1, and metals nearby trap the two further electrons. Except in Ga-rich films with no In, such forms nearly always lie over their site's form at +1 in HSE06, even with the Fermi level at the conduction edge."], "nuclei": [{"nucleus": "²H of atom 174", "is": "a hydroxyl's H", "neighbours_(and_how_many_O_each_metal_has)": "nearest O at 0.968 and 2.43 Å; its O has Ga at 1.94 Å (5 O), In at 2.36 Å (6 O)", "C_Q_MHz": {"r²SCAN": 0.294, "LAK": 0.295, "HSE06": 0.296}, "η": {"r²SCAN": 0.07, "LAK": 0.07, "HSE06": 0.07}}, {"nucleus": "¹⁷O of atom 85", "is": "a hydroxyl's O", "neighbours_(and_how_many_O_each_metal_has)": "Ga at 1.94 Å (5 O), In at 2.36 Å (6 O); H at 0.968 Å", "from_the_defect_Å": 0.97, "in_the_perfect_film": "Ga at 1.87 Å (5 O), Ga at 2.10 Å (5 O), In at 2.18 Å (6 O)", "moved_from_there_Å": 0.57, "in_the_perfect_film_in_r²SCAN": {"C_Q_MHz": 5.63, "η": 0.34}, "C_Q_MHz": {"r²SCAN": 7.31, "LAK": 7.18, "HSE06": 7.44}, "η": {"r²SCAN": 0.85, "LAK": 0.95, "HSE06": 0.82}}, {"nucleus": "¹¹⁵In of atom 8", "is": "a metal with a share of the trapped electrons", "neighbours": "O at 2.16, 2.21 and 2.30 Å; nearest metal Ga at 2.99 Å", "from_the_defect_Å": 3.71, "in_the_perfect_film": "O at 2.01, 2.04, 2.09, 2.34 and 2.46 Å; nearest metal Ga at 3.02 Å", "moved_from_there_Å": 0.73, "s_electrons_gained_in_r²SCAN": 0.28, "in_the_perfect_film_in_r²SCAN": {"C_Q_MHz": 390, "η": 0.39}, "C_Q_MHz": {"r²SCAN": -364, "LAK": -380, "HSE06": -386}, "η": {"r²SCAN": 0.66, "LAK": 0.62, "HSE06": 0.65}}], "other_atoms_within_4_Å": {"columns": "the atom (and its neighbours), its distance from the defect in Å, C_Q in MHz in the perfect film in r²SCAN, the same here in r²SCAN, LAK and HSE06, and η here in r²SCAN", "rows": ["Ga 18 (5 O) 2.42 -5.2 12.3 12.7 12.5 0.58", "O 88 (Ga3, was InGa2) 2.43 5.72 2.45 2.24 2.52 0.52", "O 118 (InGaZn) 2.68 -3.72 -4.59 -4.34 -4.80 0.91", "Ga 39 (4 O) 2.69 11.3 -17.8 -17.7 -18.6 0.39", "In 2 (6 O) 2.82 162 303 303 319 0.34", "O 149 (InGa2) 2.84 5.43 4.15 3.88 4.28 0.23", "O 114 (InGa2) 2.94 -4.48 -4.46 -4.27 -4.60 0.77", "In 4 (5 O) 2.97 -201 138 138 145 0.95", "O 83 (In2Ga2, was InGa2) 2.99 3.23 2.19 2.04 2.30 0.88", "Ga 16 (4 O, was 5 O) 3.10 20.0 15.2 15.3 15.9 0.66", "O 94 (Ga2Zn) 3.11 4.43 4.91 4.66 5.03 0.49", "O 169 (InGa2) 3.20 5.17 4.97 4.52 5.25 0.08", "O 82 (InGa3) 3.20 2.86 2.65 2.55 2.73 0.48", "Ga 52 (5 O, was 4 O) 3.27 17.5 -16.1 -16.4 -16.8 0.97", "Ga 34 (4 O) 3.32 19.0 -25.1 -25.1 -26.2 0.96", "O 100 (Ga3) 3.66 4.06 4.25 3.93 4.44 0.37", "O 78 (InGa3) 3.75 3.47 3.44 3.38 3.40 0.77", "O 157 (InGaZn) 3.87 5.32 5.31 5.05 5.45 0.25", "O 134 (Ga3) 3.87 4.79 4.93 4.59 5.12 0.51", "O 159 (InGa2) 3.98 4.33 3.92 3.69 4.01 0.88"]}, "run_times": ["r²SCAN ground state, with core levels and field gradients, in VASP, 2 runs (174 to 175 atoms): 490 to 700 s each on 16 vCPUs (AMD EPYC, Intel Xeon).", "LAK ground state, with core levels and field gradients, in VASP (175 atoms): 692 s on 16 vCPUs (AMD EPYC).", "HSE06 ground state, with core levels and field gradients, in VASP (175 atoms): 3,430 s on 16 vCPUs (AMD EPYC)."]}